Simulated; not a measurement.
{"formula": "BaAu2SiSe3S", "space_group": "P1", "property": "band gap", "method": {"name": "HSE06, without phonons or spin–orbit coupling, but for the values that name the coupling", "program": "dft", "known_error": "In our tests on 150 semiconductors to which it gave 1 to 4 eV, HSE06 missed the measured gap by 0.3 eV on average, and was up to about 1 eV too narrow in ionic ones."}, "notes": ["The change that spin–orbit coupling makes to the gap is from HSE06 made self-consistent with it.", "Coordinates of k are in the reciprocal axes of the conventional cell."], "values": {"band_gap_eV": 1.45, "gap_type": "indirect", "valence_top_at": "zone-boundary point k = (0, 0.5, 0.5)", "conduction_bottom_at": "Γ", "least_direct_gap_eV": 1.72, "least_direct_gap_at": "zone-boundary point k = (0, 0.5, 0.5)", "band_gap_with_spin_orbit_eV": 1.41, "least_direct_gap_with_spin_orbit_eV": 1.68}, "structure": {"cell": {"a": 6.518, "b": 6.527, "c": 6.517, "alpha": 74.21, "beta": 60.23, "gamma": 60.78}, "sites": [["Ba", "1a", 0, 0, 0], ["Au", "1a", 0.1731, 0.3166, 0.3244], ["Au", "1a", 0.8344, 0.6671, 0.6837], ["Si", "1a", 0.4877, 0.5002, 0.5113], ["Se", "1a", 0.4648, 0.5118, 0.1677], ["Se", "1a", 0.5375, 0.8301, 0.4942], ["Se", "1a", 0.8411, 0.1634, 0.5232], ["S", "1a", 0.1521, 0.4924, 0.8264]], "relaxed_in": "r²SCAN+rVV10", "starting_structure": "a calculated one from the Open Quantum Materials Database"}, "ground_state": {"method": "r²SCAN+rVV10", "program": "dft", "energy_above_hull_meV_per_atom": 46, "band_gap_eV": 0.97, "band_gap_with_spin_orbit_eV": 0.93, "magnetic_order": "none"}, "run_times": {"this_property": ["HSE06 single point (8 atoms, 4×4×4 k-mesh): 26 s on 16 vCPUs (AMD EPYC).", "HSE06 single point with band energies (8 atoms, 3×3×3 k-mesh, bands at 1 k-point): 20 s on 16 vCPUs (AMD EPYC).", "HSE06+SOC single point with band energies (8 atoms, 3×3×3 k-mesh, bands at 1 k-point): 2.7 min on 16 vCPUs (AMD EPYC).", "Together these used 56 vCPU-minutes."]}}